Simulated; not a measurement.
{"formula": "AgAsF6", "space_group": "P-31c", "property": "effective masses", "method": {"name": "r²SCAN without spin–orbit coupling or phonons, as the bare bands' conductivity masses, averaged over each edge's carriers at 300 K", "program": "The DFT code and BoltzTraP2 26.3.1", "known_error": "We have no test on bands as narrow as its holes', whose masses depend strongly on the functional, and whose real carriers often hop as small polarons, while in our tests the electrons' masses of 12 semiconductors were 8% off HSE06's."}, "notes": ["A carrier's mass is the harmonic mean over directions.", "The distance to the next band is the least at one k-point, among the states within 0.1 eV of the edge.", "Spin–orbit coupling splits a degenerate valence top, and can make the holes' density-of-states mass lighter.", "Values are capped at 50 mₑ. A heavier mass is only rough, and the interpolation's noise can make it far too light.", "The remaining notes are on the crystal's structure and ground state.", "r²SCAN puts Cu's and Ag's filled d levels too high, so such a compound's gap is typically 1 to 2 eV too narrow, and can close."], "structure": {"cell": {"a": 5.153, "c": 9.784}, "sites": [["Ag", "2c", "1/3", "2/3", 0.25], ["As", "2b", 0, 0, 0], ["F", "12i", 0.0349, 0.2918, 0.603]], "relaxed_in": "r²SCAN", "starting_structure": "a calculated one from the Alexandria database"}, "values": {"electron_mass_mₑ": 0.62, "electron_masses_by_direction_mₑ": {"in the ab plane": 0.64, "along c": 0.59}, "electron_density_of_states_mass_mₑ": 0.62, "effective_density_of_conduction_states_at_300_K_per_cm3": 1.2e+19, "conduction_bottom_at": "Γ", "distance_to_the_next_conduction_band_eV": 1.26, "hole_mass_mₑ": 27, "hole_masses_by_direction_mₑ": {"in the ab plane": "over 50", "along c": 12}, "hole_density_of_states_mass_mₑ": 38, "effective_density_of_valence_states_at_300_K_per_cm3": 5.9e+21, "valence_top_at": "Γ", "distance_to_the_next_valence_band_eV": 0.0}, "ground_state": {"method": "r²SCAN", "program": "dft", "energy_above_hull_meV_per_atom": 0, "magnetic_order": "none"}, "notes_on_the_results": {"notes": ["Holes, whose edge lies at Γ: 67 mₑ in the ab plane and 12.3 along c, with a harmonic mean of 26.9. Their density-of-states mass, with all bands and valleys, is 37.9 mₑ. Two bands meet at the edge.", "The interpolation failed our checks on a uniform k-mesh of 320 points, so these masses are from one of 726, with any finer points near the band edges."]}, "run_times": {"this_property": ["r²SCAN single point with band energies, 2 runs (16 atoms, 48 k-points): 11 s (bands at 26 k-points) and 12 s (bands at 40 k-points) on 4 vCPUs (AMD EPYC).", "r²SCAN single point with band energies, 8 runs (16 atoms, 48 k-points): from 7 s (bands at 84 k-points) to 24 s (bands at 461 k-points) on 16 vCPUs (AMD EPYC), summing to 2.1 min.", "BoltzTraP2, band interpolation and Boltzmann transport, 2 runs (16 atoms, 5 bands): 6 s (196 irreducible k-points) and 16 s (994 irreducible k-points) on 4 vCPUs (AMD EPYC).", "Together these used 36 vCPU-minutes."]}}